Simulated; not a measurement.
{"formula": "LaPN2", "space_group": "C2/c", "property": "Bader charges", "method": {"name": "r²SCAN, with Bader's analysis of the density", "program": "our DFT code", "known_error": "In our tests on over 100 crystals, our DFT code's and VASP's mean charges of an element differed by 0.01 e in the median, and by about 0.3 e at most, in perchlorates, where our DFT code's match a calculation with all the electrons."}, "notes": ["A Bader charge is not an oxidation state: in a salt it's usually smaller, and in an alloy it also counts how the atoms share the space.", "Our own script averages the atoms' charges, and gives any maximum of the density on a bond between two like atoms of a non-metal or metalloid to those atoms."], "values": {"mean_charges_e": {"La": 2.07, "P": 1.83, "N": -1.95}, "mean_basin_volumes_Å3": {"La": 19.6, "P": 15.8, "N": 17.3}}, "structure": {"cell": {"a": 7.014, "b": 6.366, "c": 6.986, "beta": 116.06}, "sites": [["La", "4e", 0, 0.1502, 0.25], ["P", "4e", 0, 0.656, 0.25], ["N", "8f", 0.1208, 0.2094, 0.6435]], "relaxed_in": "r²SCAN", "starting_structure": "a calculated one from the Open Quantum Materials Database"}, "ground_state": {"method": "r²SCAN", "program": "our DFT code", "energy_above_hull_meV_per_atom": 203, "magnetic_order": "none"}, "notes_on_the_results": {"notes": ["The remaining notes are on the crystal's structure and ground state.", "At its size, the gap in r²SCAN is typically 20 to 40% too narrow, by our tests, and can be under half the real one."]}, "run_times": {"this_property": ["Our DFT code, r²SCAN single point with Bader charges (8 atoms, 300 k-points): 15 s on 4 vCPUs (AMD EPYC)."]}}